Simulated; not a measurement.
{"formula": "Na2HgSI2", "space_group": "Cmcm", "property": "orbital make-up of the electronic states", "method": {"name": "r²SCAN+rVV10, with Löwdin's projections of the states", "program": "our DFT code", "known_error": "In our tests on 61 crystals, our DFT code and VASP agreed within 0.05 eV on a centre and 1 point on a share nine times in ten, but another choice of orbitals often changes a share by 10 to 60% of itself, and typically moves a centre by 0.1 eV, or by 0.3 for an early metal's d and 0.7 for a metal's p."}, "notes": ["Our DFT code projects the states on free atoms' orbitals, made orthogonal by Löwdin's method, and our own script averages over energy, so counts and shares are approximate.", "A shell's centre is the mean energy of the middle 80% of its filled states, over all its element's atoms, and its marks are the means around their 10% and 90% points. Its count includes its share of the bonds, so a formally empty shell has one too.", "Energies are from the valence-band top, and states are counted down to −17 eV. A shell may have gaps between its marks, so its centre is a mean and needn't be a level. Weight in a distant band can pull a mark far out, and the centre too.", "The shares of the highest filled and the lowest empty state are means over any states that are degenerate with them. Those within 0.3 eV can differ, since a flatter band nearby can outweigh that state.", "These states are calculated without spin–orbit coupling, which would split Hg 5d and I 5p.", "The remaining notes are on the crystal's structure and ground state.", "The gap in r²SCAN+rVV10 is typically 20 to 30% too narrow, by our tests.", "With spin–orbit coupling a gap in r²SCAN+rVV10 is usually too narrow, so it needn't be nearer the real one than the gap without."], "caution": "Some of these results are doubtful; see the notes after them.", "values": {"filled_shells": {"Hg 5d": {"electrons_per_atom": 9.9, "centre_eV": -6.03, "lower_mark_eV": -6.8, "upper_mark_eV": -5.2}, "S 3p": {"electrons_per_atom": 4.9, "centre_eV": null, "lower_mark_eV": null, "upper_mark_eV": -0.3}, "I 5p": {"electrons_per_atom": 5.7, "centre_eV": -0.87, "lower_mark_eV": -2.0, "upper_mark_eV": -0.2}}, "shares_within_0.3_eV_of_the_valence_band_top_percent": {"I 5p": 76, "S 3p": 20, "Hg 5d": 2, "the rest": 2}, "shares_within_0.3_eV_of_the_conduction_band_bottom_percent": {"S 3p": 37, "Hg 5d": 5, "I 5p": 3, "the rest": 55}, "shares_of_the_highest_filled_state_percent": {"I 5p": 84, "S 3p": 10, "Hg 5d": 3, "the rest": 3}, "shares_of_the_lowest_empty_state_percent": {"S 3p": 33, "Hg 5d": 6, "I 5p": 1, "the rest": 60}}, "structure": {"cell": {"a": 17.874, "b": 6.379, "c": 6.596}, "sites": [["Na", "8g", 0.1624, 0.2701, 0.25], ["Hg", "4a", 0, 0, 0], ["S", "4c", 0, 0.2646, 0.25], ["I", "8g", 0.1604, 0.7623, 0.25]], "relaxed_in": "r²SCAN+rVV10", "starting_structure": "a calculated one, made by putting other elements into a structure from the Materials Project or the Crystallography Open Database and relaxing it with the learned potential PET-OMat"}, "ground_state": {"method": "r²SCAN+rVV10", "program": "our DFT code", "energy_above_hull_meV_per_atom": 23, "magnetic_order": "none"}, "notes_on_the_results": {"notes": ["Part of S 3p lies far down, among the s bands, which pull its lower mark down to −5.0 eV, and can pull its centre too, which comes out at −1.67 eV, so neither is given as a value.", "The rest of the states lies in shells that aren't named, such as most elements' outer s, or in no orbital, as between the atoms. At the conduction-band bottom it is so large that the named shells are a poor description. Most metals' empty p shells aren't projected on, so their neighbours' counts and shares take in part of that weight.", "The remaining notes are on the crystal's structure and ground state.", "The crystal's relaxation moved far from the starting structure."]}, "run_times": {"this_property": ["Our DFT code, r²SCAN+rVV10 single point with density of states (12 atoms, 4×4×4 k-mesh, 9×9×9 k-mesh for the density of states): 32 s on 16 vCPUs (Intel Xeon)."]}}